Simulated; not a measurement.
{"formula": "NaLuS2", "space_group": "R-3m", "property": "relaxed structure and ground state", "method": {"name": "BEEF-vdW", "program": "VASP 6.6.1", "in_general": "The crystal is relaxed with density functional theory in VASP, a plane-wave PAW code, using BEEF-vdW, a nonlocal van der Waals functional that was trained on molecules, solids and surfaces, with spin. DFT starts from a learned potential's guess (PET-MAD or PET-OMat) where that lies near the starting structure, and from the starting structure too where the guess goes far. A few collinear magnetic orders are tried wherever a moment survives, and the relaxation keeps the starting symmetry unless such an order lowers it. All this is at 0 K, for perfectly ordered crystals, without zero-point energy, spin–orbit coupling or a Hubbard U. VASP gives the energies, forces and stresses, and our own optimiser moves the atoms and the cell, with the stress corrected for the finite cutoff."}, "structure": {"cell": {"a": 3.919, "c": 19.978}, "sites": [["Na", "3a", 0, 0, 0], ["Lu", "3b", 0, 0, 0.5], ["S", "6c", 0, 0, 0.2414]], "relaxed_in": "BEEF-vdW", "starting_structure": "a measured one from the Crystallography Open Database", "before_relaxation": {"space_group": "R-3m", "cell": {"a": 3.891, "c": 19.85}, "sites": [["Na", "3a", 0, 0, 0], ["Lu", "3b", 0, 0, 0.5], ["S", "6c", 0, 0, 0.2415]]}}, "values": {"volume_Å3_per_atom": 22.15, "density_g_per_cm3": 4.91, "formation_energy_eV_per_atom": -1.877, "band_gap_eV": 2.54, "least_direct_gap_eV": 3.44, "magnetic_order": "none"}, "measured": ["Measured at 300 K: a = 3.891 Å and c = 19.850 Å (Fábry et al., Acta Crystallographica C, 2014; COD 2019541). The relaxed volume is 2.1% larger. In the measured cell, the relaxed fractional coordinates put every atom within 0.01 Å of its measured place."], "notes_on_the_results": {"notes": ["Relaxed NaLuS₂: space group R-3m, 4 atoms in the primitive cell, 22.15 Å³ per atom, 4.91 g/cm³", "Neighbours: Na has 6 S at 2.91 Å [NaS₆ octahedron, angles 85 to 95°]. Lu has 6 S at 2.71 Å [LuS₆ octahedron]. S has 3 Lu at 2.71 Å and 3 Na at 2.91 Å. The shortest Na–Na distance is 3.92 Å and Lu–Lu 3.92 Å.", "Formation energy: −1.877 eV per atom, from bcc Na (space group Im-3m), hcp Lu (space group P6_3/mmc) and orthorhombic S₈ (space group Fddd).", "Magnetism: no moments survive from a start with parallel spins.", "Band gap (BEEF-vdW): 2.54 eV, indirect, from Γ to the zone-boundary point k = (0, 0.5, 1). The least direct gap is 3.44 eV, at the zone-boundary point k = (0, 0.5, 1). Here k is in the reciprocal axes of the conventional cell."]}, "run_times": {"this_calculation": ["VASP, BEEF-vdW single point, 2 runs (4 atoms): 24 s (64 k-points, spin-polarised, light settings) and 24 s (256 k-points) on 16 vCPUs (Intel Xeon).", "The learned potential PET-OMat, finite-difference Hessian to precondition DFT's relaxation (4 atoms): 9 s on 4 vCPUs (AMD EPYC).", "VASP, BEEF-vdW relaxation (4 atoms, 64 k-points, 3 steps): 39 s on 16 vCPUs (Intel Xeon).", "VASP, BEEF-vdW single point with band energies (4 atoms, 108 k-points, bands at 96 k-points): 36 s on 16 vCPUs (Intel Xeon).", "Together these used 33 vCPU-minutes."]}}